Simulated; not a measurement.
{"formula": "Ag2SiS3", "space_group": "P2_1/c", "property": "large polarons", "method": {"name": "r²SCAN, by Fröhlich's model and Feynman's solution of it, from the band masses, the Born charges and the vibrations at Γ", "program": "dft", "known_error": "In our tests on six simple semiconductors and halides, the electrons' coupling lay within 20% of the value that follows from measurements in five (listed by Devreese, arXiv:cond-mat/0004497) and was half of it in CuCl (whose measured phonon we took from memory), and holes, edges of d or f bands and compounds of Pb, Bi or Po weren't tested."}, "notes": ["Masses are in electron masses, at the polar phonons' energy from each band edge, and α is the Fröhlich coupling. The model leaves out short-range forces, which can trap a carrier whatever its α.", "Here k is in the reciprocal vectors of the cell that is given.", "The remaining notes are on the crystal's structure and ground state.", "r²SCAN puts Cu's and Ag's filled d levels too high, so such a compound's gap is typically 0.6 to 1.1 eV too narrow, and can close."], "caution": "Some of these results are doubtful; see the notes after them.", "values": {"electron_frohlich_coupling": null, "electron_polaron_binding_meV": null, "electron_polaron_mass_m_e": null, "hole_frohlich_coupling": null, "hole_polaron_binding_meV": null, "hole_polaron_mass_m_e": null, "mean_longitudinal_polar_phonon_meV": null}, "structure": {"cell": {"a": 6.642, "b": 6.657, "c": 13.241, "beta": 118.19}, "sites": [["Ag", "4e", 0.0089, 0.1092, 0.3931], ["Ag", "4e", 0.2559, 0.5299, 0.7522], ["Si", "4e", 0.3447, 0.6547, 0.4995], ["S", "4e", 0.0589, 0.7499, 0.3485], ["S", "4e", 0.3478, 0.1705, 0.0199], ["S", "4e", 0.391, 0.7035, 0.1501]], "relaxed_in": "r²SCAN", "starting_structure": "a calculated one from the Materials Project"}, "ground_state": {"method": "r²SCAN", "program": "dft", "energy_above_hull_meV_per_atom": 3, "magnetic_order": "none"}, "notes_on_the_results": {"notes": ["A polar vibration is so soft that the coupling depends on small errors in the forces. The lowest polar one lies at 27 cm⁻¹, and its kinetic energy is 92% Ag.", "ε∞ is 5.82 and ε₀ is 10.3, and 1/ε∞ − 1/ε₀, as a mean over directions, is 0.0744. The longitudinal polar modes that screen most lie between 5 and 70 meV. One mean stands for them only roughly. Of all this, only ε∞ counts as a value.", "Electrons, at Γ: the conductivity mass is 0.27, and α uses ⟨√m⟩² = 0.27. Summed over the polar modes, α is 1.20, and with a mean phonon of 18 meV the length √(ħ/2mω) is 28.3 Å. The polaron is bound by 21.8 meV, and its mass is 0.33. None of these numbers for the electrons counts as a value, since they rest on that soft vibration.", "Holes, at the zone-boundary point k = (0.5, 0.5, −0.5): the conductivity mass is 1.7, and α uses ⟨√m⟩² = 1.8, over 2 bands. Summed over the polar modes, α is 3.11, and with a mean phonon of 18 meV the length √(ħ/2mω) is 10.8 Å. The polaron is bound by 58.0 meV, and its mass is 3.8. With the band's anisotropy, the coupling is taken to add to the polaron's mass as α = 3.59 would in a round band. The bands' mixing, which is left out, would make the polaron heavier. By direction and band, the masses run from about 0.93 to 3.6 or more, so one mass stands for them only roughly. None of these numbers for the holes counts as a value, since they rest on that soft vibration.", "The remaining notes are on the crystal's structure and ground state.", "Learned potentials relaxed some other structures of this formula and put them higher, and DFT didn't calculate them, so one may still be lower."]}, "run_times": {"this_property": ["r²SCAN DFPT Γ-point phonons, permittivity and Born charges with their ground state (24 atoms, 36 k-points, 256-point k-mesh for the field's response in a reduced basis): 20 min on 16 vCPUs (AMD EPYC).", "r²SCAN single point with band energies, 2 runs (24 atoms, 18 k-points, bands at 105 k-points): 21 to 50 s each on 16 vCPUs (AMD EPYC).", "Together these used 5.8 vCPU-hours."]}}